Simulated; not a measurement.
{"molecule": "AlMe(SH)", "what": "The cross section and rate for the ionisation of methyl(sulfanyl)aluminium by electrons, with its polarisability, in the gas", "formula": "CH4AlS", "ligands": {"Me": "methyl", "SH": "sulfanyl"}, "about": "Each species is calculated as one molecule in vacuum, in its lowest form found. Molecules are chosen to fill series, and some have never been made.", "series": ["The ions of MMe(SH), in the gas", "The ions of Al(SH)X, in the gas", "The ions of AlMeX, in the gas", "The ions of AlMeₙ(SH), in the gas", "The ions of AlMe₂₋ₙ(SH)ₙ, in the gas"], "method": {"structure": "The lowest form found of the neutral, a doublet, from starts that the learned potential OrbMol-v2 proposed. It was relaxed in ωB97X-D3(BJ), in PySCF.", "cross_section": "The binary-encounter-Bethe (BEB) model of Kim and Rudd (Phys. Rev. A 50, 3954), a formula with no fitted constant, on the binding and kinetic energies of Hartree–Fock orbitals from PySCF 2.15.1. Those are in def2-TZVP. The level with the largest share (96%) of the orbital that ωB97X-D3(BJ)'s ion lacks is moved to ωB97M-V's vertical ionisation energy, as is any that lies above that, and the others keep Hartree–Fock's energies, which are often too deep. The rates depend strongly on those levels, so they're rougher than the peak. It's the total over all the ions that a collision gives, but leaves out excitation followed by autoionisation. Orbitals of like energies are listed together. Atoms beyond Ne have that basis uncontracted, and SBKJC core potentials, after Huo and Kim (Chem. Phys. Lett. 319, 576). Ionisation from those cores is left out.", "on_G₀W₀'s_levels": "The same sum, on ωB97X-D3(BJ)'s orbitals in that basis, with their binding energies from PySCF's G₀W₀ (density-fitted, by analytic continuation), and with no level moved. Each estimates a band of the photoelectron spectrum, without spin–orbit coupling, though beyond about 20 eV a real band often breaks up into satellites. Levels that DFT puts deeper than 40 eV only keep DFT's energies, and are marked so. A level's make-up is Löwdin's, in the free atoms' orbitals. Each spin has levels of its own, which only roughly stand for the ion's multiplets.", "dipole_and_polarisability": "ωB97M-V without its VV10 term, in PySCF, with all electrons in x2c-TZVPPall and diffuse functions. The polarisability is the electronic part alone, from the dipole in small static fields."}, "checks_against_measurements": ["On 13 measured peak cross sections of main-group molecules (etchants, CO2 and halides of Si, Ga, Ge and Sn), BEB on Hartree–Fock's levels is off by a mean of 1.54 Å² (20.6%), and it misses the limits that were set beforehand (20% in values, 50% in their differences, and 85% of those with the right sign). Its mean signed error is -9.8%, and its largest is 3.71 Å². Its differences between related molecules are 38% off, and 10 of the 11 that are clearly not zero have the right sign. On those 13, BEB on G₀W₀'s levels is off by 22.7%, and misses the limits too. On 7 more (alcohols, oxides of nitrogen and C2H2), which are too few to judge, the two are off by 12.5% and 20.6%, or 16.1% and 19.5% with a rough value for SiMe4.", "The rates, and the cross sections away from the peak, aren't checked.", "On 240 measured photoelectron bands up to 20 eV, of 50 small closed-shell molecules with no metal (matched in order), G₀W₀ is off by a mean of 0.24 eV (1.6%) and at most 1.0 eV, which passes the limit of 3% that was set beforehand. On 58 measured first bands of closed shells, many with heavy atoms, G₀W₀ is off by a mean of 0.15 eV (1.3%) and at most 0.5 eV, which passes the limit of 3% that was set beforehand. Radicals' aren't checked.", "On 16 measured polarisabilities (of hydrides, halides, three metallocenes and OsO4), ωB97M-V is off by a mean of 0.31 Å³ (3.6%), which passes the limit of 6% that was set beforehand, as do its trends. It had no case like this one, so this counts as unchecked."], "vertical_ionisation_energy_eV": {"ωB97M-V": 7.4, "PBE0-D3(BJ)": 7.58, "r²SCAN-D4": 7.6, "B2GP-PLYP-D3(BJ)": 7.48, "CCSD(T)": 7.51}, "Hartree–Fock_orbitals_[binding_eV,kinetic_eV,electrons]": [[8.2, 13.5, 1, "moved to the ionisation energy"], [10.3, 16.7, 2], [10.9, 21.7, 1], [11.5, 22.4, 1], [12.8, 17.5, 1], [13.6, 16.6, 1], [14.7, 22.4, 2], [14.9, 24.9, 2], [15.3, 19.9, 2], [25.1, 30.7, 2], [25.8, 12.8, 2], [304.8, 435.9, 2]], "BEB_cross_section_Å²": {"8 eV": 0.132, "10 eV": 0.571, "12 eV": 1.34, "15 eV": 2.78, "20 eV": 5.47, "30 eV": 8.57, "50 eV": 10.5, "70 eV": 10.5, "100 eV": 9.75, "200 eV": 7.22, "500 eV": 4.02, "1000 eV": 2.38}, "its_peak": {"eV": 59, "Å²": 10.6}, "BEB_rate_coefficient_for_Maxwellian_electrons_m³_per_s": {"kT = 2 eV": {"value": 7.7e-16, "with_the_methods'_highest_and_lowest_ionisation_energies": [6.9e-16, 7.7e-16]}, "kT = 3 eV": {"value": 4.4e-15, "with_the_methods'_highest_and_lowest_ionisation_energies": [4.1e-15, 4.4e-15]}, "kT = 5 eV": {"value": 2.2e-14, "with_the_methods'_highest_and_lowest_ionisation_energies": [2.1e-14, 2.2e-14]}, "kT = 10 eV": {"value": 9.2e-14, "with_the_methods'_highest_and_lowest_ionisation_energies": [9e-14, 9.2e-14]}}, "on_G₀W₀'s_levels": {"G₀W₀_levels_[binding_eV,kinetic_eV,electrons,make-up]": [[7.8, 14.2, 1, "41% Al 3p, 31% Al 3s"], [10.0, 16.9, 2, "91% S 3p"], [10.5, 22.2, 1, "44% S 3p, 38% C 2p"], [11.0, 22.9, 1, "45% S 3p, 39% C 2p"], [12.3, 17.1, 1, "43% S 3p, 24% C 2p"], [12.9, 16.5, 1, "41% S 3p"], [14.1, 24.6, 4, "53% C 2p, 36% H 1s"], [14.5, 18.6, 2, "38% S 3p, 26% H 1s"], [22.1, 12.1, 2, "67% S 3s"], [22.2, 32.3, 2, "50% C 2s, 38% H 1s"], [278.9, 435.5, 2, "99% C 1s", "DFT's"]], "BEB_cross_section_Å²": {"8 eV": 0.0294, "10 eV": 0.408, "12 eV": 1.28, "15 eV": 2.95, "20 eV": 5.81, "30 eV": 9.2, "50 eV": 11.2, "70 eV": 11.2, "100 eV": 10.3, "200 eV": 7.63, "500 eV": 4.23, "1000 eV": 2.5}, "its_peak": {"eV": 58, "Å²": 11.3}, "BEB_rate_coefficient_for_Maxwellian_electrons_m³_per_s": {"kT = 2 eV": 6.8e-16, "kT = 3 eV": 4.2e-15, "kT = 5 eV": 2.2e-14, "kT = 10 eV": 9.7e-14}, "agreement": "Its first level, at 7.84 eV, is 6% above ωB97M-V's vertical ionisation energy. Its peak is 6% above that on Hartree–Fock's levels, and its rate at kT = 3 eV is 3% below theirs."}, "in_ωB97M-V": {"dipole_moment_D": 1.43, "mean_polarisability_Å³": 11.2}, "atoms_in_ωB97X-D3(BJ)_Å": "Al 0.000 0.000 0.000; C 1.251 0.694 -1.345; H 1.802 1.542 -0.924; H 1.980 -0.084 -1.594; H 0.766 1.019 -2.267; S 0.935 -0.589 1.899; H -0.204 -0.986 2.480", "run_times": ["ωB97X-D3(BJ) relaxations of a neutral species, with its vibrations, and its single points in four functionals and with spin–orbit coupling, and its ions at that structure, its Hartree–Fock orbitals and its dipole in small fields, in PySCF (7 atoms): 332 s on 4 vCPUs (AMD EPYC).", "ωB97X-D3(BJ) single points of a neutral and its cation, with the neutral's Hartree–Fock orbitals and G0W0 levels, in PySCF (7 atoms): 47 s on 4 vCPUs (Intel Xeon)."]}